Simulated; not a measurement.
{"formula": "SnO2", "space_group": "Pa-3", "property": "Seebeck coefficient against doping and temperature", "of": {"carriers": "electrons"}, "method": {"name": "Boltzmann equation at a constant relaxation time, on r²SCAN's bands with spin–orbit coupling", "program": "The DFT code and BoltzTraP2 26.3.1", "known_error": "In our only tests with gaps over 1 eV in r²SCAN, on three oxides and TiCoSb, whose gaps reach 2.2 eV, it fell short of all 14 measured coefficients, typically by a third."}, "notes": ["BoltzTraP2 interpolated the bands from 95 k-points that symmetry leaves distinct, and misses further points near the edges by about 2 meV.", "Each mass is that of one parabolic band with as many electrons and the same conductivity or Seebeck coefficient.", "While one sign of carrier conducts, the coefficient depends on how the relaxation time changes with energy, and not on its length. The second set of values has scattering in proportion to the density of states, which in doped crystals missed measurements by more, nearly always falling short, and sometimes had the wrong sign.", "The highest power factor is sought among the dopings of 10¹⁷ to 10²¹ per cm³ that give the coefficient the carriers' own sign, and leave the Fermi level within 0.5 eV of the gap.", "Doping only moves the Fermi level in the static crystal's bands, which is crude at 10²¹ per cm³. Phonon drag and polarons are left out, and whether the crystal can be so doped or so heated isn't calculated.", "The remaining notes are on the crystal's structure and ground state.", "The gap of an oxide of Zn, Cd, In or tetravalent Sn in r²SCAN is often half the real one."], "caution": "Some of these results are doubtful; see the notes after them.", "values": {"net_doping_per_cm3": [1e+18, 1e+19, 1e+20, 1e+21], "seebeck_coefficient_microvolt_per_K": {"300 K": [-274, -107, -28, null], "600 K": [-364, -178, -55, null], "900 K": [-418, -228, -81, null]}, "seebeck_coefficient_with_scattering_by_density_of_states_microvolt_per_K": {"300 K": [-225, -72, -12, null], "600 K": [-312, -132, -26, null], "900 K": [-364, -176, -42, null]}, "conductivity_over_relaxation_time_1e18_per_ohm_m_s": {"300 K": [0.15, 1.5, 12, null], "600 K": [0.15, 1.4, 12, null], "900 K": [0.14, 1.4, 12, null]}, "fermi_level_above_the_conduction_band_bottom_eV": {"300 K": [-0.01, 0.09, 0.38, null], "600 K": [-0.09, 0.06, 0.38, null], "900 K": [-0.18, 0.02, 0.36, null]}, "conductivity_mass_in_electron_masses": {"300 K": [0.18, 0.19, 0.23, null], "600 K": [0.19, 0.2, 0.24, null], "900 K": [0.2, 0.21, 0.24, null]}, "seebeck_mass_in_electron_masses": {"300 K": [0.18, 0.18, 0.2, null], "600 K": [0.18, 0.18, 0.2, null], "900 K": [0.19, 0.19, 0.2, null]}, "highest_power_factor_over_relaxation_time_1e10_W_per_m_K2_s": {"300 K": 1.7, "600 K": 4.7, "900 K": 8.5}, "doping_at_that_power_factor_per_cm3": {"300 K": 6e+18, "600 K": 2e+19, "900 K": 4e+19}, "seebeck_coefficient_at_that_power_factor_microvolt_per_K": {"300 K": -135, "600 K": -134, "900 K": -134}, "gap_of_these_bands_eV": 1.6}, "structure": {"cell": {"a": 5.101}, "sites": [["Sn", "4a", 0, 0, 0], ["O", "8c", 0.3397, 0.3397, 0.3397]], "relaxed_in": "r²SCAN", "starting_structure": "a calculated one from the Materials Project"}, "ground_state": {"method": "r²SCAN", "program": "dft", "energy_above_hull_meV_per_atom": 99, "magnetic_order": "none"}, "notes_on_the_results": {"notes": ["The bands have a gap of 1.60 eV, against a gap of 1.59 eV without spin–orbit coupling.", "Within 0.3 eV of their bottom, the conduction bands have minima at Γ (one valley).", "A null Seebeck coefficient at one doping is where the Fermi level would lie over 0.5 eV beyond the gap, which wasn't calculated.", "The remaining notes are on the crystal's structure and ground state.", "The crystal lies 99 meV per atom above another structure of this formula, one from the Materials Project in space group P4_2/mnm."]}, "run_times": {"this_property": ["r²SCAN+SOC single point with band energies, 3 runs (12 atoms, 5×5×5 k-mesh): from 5 s (bands at 11 k-points) to 9 s (bands at 22 k-points) on 16 vCPUs (AMD EPYC), summing to 21 s.", "r²SCAN+SOC single point with band energies (12 atoms, 5×5×5 k-mesh, bands at 2 k-points): 9 s on 4 vCPUs (Intel Xeon).", "BoltzTraP2, band interpolation and Boltzmann transport (12 atoms, 10 bands, 95 irreducible k-points): 7 s on 4 vCPUs (AMD EPYC).", "BoltzTraP2, band interpolation and search for valleys (12 atoms, 10 bands, 95 irreducible k-points): 7 s on 4 vCPUs (AMD EPYC).", "Together these used 7.1 vCPU-minutes."]}}